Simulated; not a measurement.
{"formula": "C6H12CaO12Zn", "space_group": "C2/c", "property": "orbital make-up of the electronic states", "method": {"name": "r²SCAN+rVV10, with Löwdin's projections of the states", "program": "our DFT code", "known_error": "In our tests on 61 crystals, our DFT code and VASP agreed within 0.05 eV on a centre and 1 point on a share nine times in ten, but another choice of orbitals often changes a share by 10 to 60% of itself, and typically moves a centre by 0.1 eV, or by 0.3 for an early metal's d and 0.7 for a metal's p."}, "notes": ["Our DFT code projects the states on free atoms' orbitals, made orthogonal by Löwdin's method, and our own script averages over energy, so counts and shares are approximate.", "A shell's centre is the mean energy of the middle 80% of its filled states, over all its element's atoms, and its marks are the means around their 10% and 90% points. Its count includes its share of the bonds, so a formally empty shell has one too.", "What a shell has below the lowest energy that is counted, as in the 2s bands of N, O and F, is left out, so its count can be short.", "In our tests against measurement (in arXiv:1505.05245 and arXiv:2007.11150), r²SCAN put the d states of Zn and Cd 1.6 to 3.2 eV too high.", "Energies are from the valence-band top, and states are counted down to −12 eV, or −17 for Zn 3d. A shell may have gaps between its marks, so its centre is a mean and needn't be a level. Weight in a distant band can pull a mark far out, and the centre too.", "The shares of the highest filled and the lowest empty state are means over any states that are degenerate with them. Those within 0.3 eV can differ, since a flatter band nearby can outweigh that state.", "The rest of the states lies in shells that aren't named, such as most elements' outer s, or in no orbital, as between the atoms. Most metals' empty p shells aren't projected on, so their neighbours' counts and shares take in part of that weight.", "The empty d shell of Ca is projected on for the shares, and not for the counts.", "The d shell of Ca is wide enough to take in part of the neighbours' states, so its weight in the filled states can be too high.", "The remaining notes are on the crystal's structure and ground state.", "The gap in r²SCAN+rVV10 is typically 20 to 30% too narrow, by our tests."], "structure": {"cell": {"a": 13.425, "b": 7.555, "c": 12.978, "beta": 120.24}, "sites": [["Ca", "4e", 0, 0.1248, 0.25], ["Zn", "4c", 0.25, 0.25, 0], ["H", "8f", 0.039, 0.192, 0.9738], ["H", "8f", 0.1008, 0.3065, 0.0901], ["H", "8f", 0.1133, 0.3802, 0.6247], ["H", "8f", 0.1485, 0.3299, 0.4512], ["H", "8f", 0.1676, 0.1418, 0.5092], ["H", "8f", 0.2533, 0.3363, 0.7441], ["C", "8f", 0.1267, 0.169, 0.7396], ["C", "8f", 0.1575, 0.4973, 0.2912], ["C", "8f", 0.1626, 0.3495, 0.7194], ["O", "8f", 0.0715, 0.0696, 0.6512], ["O", "8f", 0.109, 0.2215, 0.4522], ["O", "8f", 0.1028, 0.2749, 0.0182], ["O", "8f", 0.1129, 0.3561, 0.2358], ["O", "8f", 0.1525, 0.1168, 0.8436], ["O", "8f", 0.2009, 0.4877, 0.9032]], "relaxed_in": "r²SCAN+rVV10", "starting_structure": "a measured one from the Crystallography Open Database"}, "values": {"filled_shells": {"Zn 3d": {"electrons_per_atom": 10.0, "centre_eV": -3.46, "lower_mark_eV": -5.1, "upper_mark_eV": -1.5}, "H 1s": {"electrons_per_atom": 0.4, "centre_eV": -5.81, "lower_mark_eV": -7.7, "upper_mark_eV": -2.8}, "C 2p": {"electrons_per_atom": 2.2, "centre_eV": -5.19, "lower_mark_eV": -7.9, "upper_mark_eV": -1.8}, "O 2p": {"electrons_per_atom": 4.9, "centre_eV": -3.22, "lower_mark_eV": -7.2, "upper_mark_eV": -0.6}}, "shares_within_0.3_eV_of_the_valence_band_top_percent": {"O 2p": 81, "Zn 3d": 16, "Ca 3d": 1, "C 2p": 1, "the rest": 1}, "shares_within_0.3_eV_of_the_conduction_band_bottom_percent": {"C 2p": 46, "O 2p": 27, "H 1s": 15, "Ca 3d": 5, "the rest": 7}, "shares_of_the_highest_filled_state_percent": {"O 2p": 82, "Zn 3d": 16, "the rest": 1}, "shares_of_the_lowest_empty_state_percent": {"C 2p": 46, "O 2p": 25, "H 1s": 16, "Ca 3d": 7, "the rest": 7}}, "ground_state": {"method": "r²SCAN+rVV10", "program": "our DFT code", "energy_above_hull_meV_per_atom": 69, "magnetic_order": "none"}, "notes_on_the_results": {"notes": ["The remaining notes are on the crystal's structure and ground state.", "Its volume ends 6% smaller than in the measured structure from which it began. The calculation leaves out thermal and zero-point expansion."]}, "run_times": {"this_property": ["Our DFT code, r²SCAN+rVV10 single point with density of states, 2 runs (64 atoms, 4×4×4 k-mesh, 9×9×9 k-mesh for the density of states): 2.9 to 3.3 min each on 16 vCPUs (AMD EPYC).", "Of these, the runs added for the analysis of the shells (methods run: r²SCAN+rVV10) used 53 vCPU-minutes.", "Of these, the runs added for the analysis of the band edges (methods run: r²SCAN+rVV10) used 47 vCPU-minutes.", "A calculation may also rest on runs that weren't added for it."]}}